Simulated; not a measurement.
{"formula": "Ce2OBr3", "space_group": "C2/m", "property": "Bader charges", "method": {"name": "r²SCAN+rVV10, with Bader's analysis of the density", "program": "our DFT code", "known_error": "In our tests on over 100 crystals, our DFT code's and VASP's mean charges of an element differed by 0.01 e in the median, and by about 0.3 e at most, in perchlorates, where our DFT code's match a calculation with all the electrons."}, "notes": ["Sites are numbered by element in the order of the structure's list, and are given only where an element's atoms differ by 0.05 e or more.", "A Bader charge is not an oxidation state: in a salt it's usually smaller, and in an alloy it also counts how the atoms share the space.", "Our own script averages the atoms' charges, and gives any maximum of the density on a bond between two like atoms of a non-metal or metalloid to those atoms.", "The remaining notes are on the crystal's structure and ground state.", "r²SCAN leaves the 4f electron of trivalent Ce at the Fermi level, which can make an insulator a metal. A partly filled 4f shell has several states in r²SCAN, and a calculation can end in one that is up to 0.1 eV per atom above the lowest.", "Beside the open 4f shell of trivalent Ce, Eu or Yb, the gap in r²SCAN+rVV10 usually opens at the 4f levels, and was 4 to 8 times too narrow in our tests on five oxides.", "r²SCAN+rVV10 can choose the wrong magnetic order, or give one to a crystal that really has none."], "caution": "The crystal's structure or ground state is in some doubt; see the notes after the results.", "values": {"mean_charges_e": {"Ce": 1.75, "O": -1.38, "Br": -0.71}, "charges_of_unlike_sites_e": {"Ce1": 1.59, "Ce2": 1.91}, "mean_basin_volumes_Å3": {"Ce": 21.8, "O": 14.4, "Br": 35.2}}, "structure": {"cell": {"a": 16.612, "b": 4.114, "c": 10.905, "beta": 118.35}, "sites": [["Ce", "4i", 0.0855, 0, 0.4504], ["Ce", "4i", 0.3697, 0, 0.2156], ["O", "4i", 0.0766, 0, 0.6615], ["Br", "4i", 0.1599, 0, 0.0124], ["Br", "4i", 0.2658, 0, 0.3791], ["Br", "4i", 0.4491, 0, 0.7771]], "relaxed_in": "r²SCAN+rVV10", "starting_structure": "a calculated one from the Alexandria database"}, "ground_state": {"method": "r²SCAN+rVV10", "program": "our DFT code", "energy_above_hull_meV_per_atom": 16, "magnetic_order": "ferrimagnetic", "kind_of_order_is_decided_in_this_method": false}, "notes_on_the_results": {"notes": ["The remaining notes are on the crystal's structure and ground state.", "The crystal's strongest bonds, judged by their lengths, formed layers before its relaxation, and now form a three-dimensional network.", "The magnetic order is undecided, since the runs disagree on how the lowest states rank."]}, "run_times": {"this_property": ["Our DFT code, r²SCAN+rVV10 single point with Bader charges (12 atoms, 120 k-points, spin-polarised): 19 min on 16 vCPUs (Intel Xeon)."]}}